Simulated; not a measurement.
{"subject": "A step of wet etching: the Ge–Ge bond of Ge(GeH₃)(OH)F–GeH₃, attacked in water by peracetic acid, as an oxidant, with 3 further water molecules", "context": "The cluster is a free molecule that stands for one site of germanium, with no lattice to hold it. The etchant is met in mixtures of HF, H₂O₂ and acetic acid. Clusters and etchants are crossed systematically, so this needn't be a workable etch, and one step's rate isn't a film's etch rate.", "cluster_smiles": "[OH][Ge:1]([F])([GeH3])[GeH3:2]", "etchant_smiles": "[OH:3][O:4]C(C)=O", "numbered_atoms": "1 is the centre, 2 leaves it, and 3 or an atom like it attacks, and parts from 4. Protons on N, O, S and halogens are free to move, so the names are of the starting forms.", "total_charge": 0, "method": {"search": "A learned potential (OrbMol-v2), with a correction for the solvent that we fitted to DFT, searched at random for the complexes, intermediates and saddles, with protons passing directly or by way of the other molecules. It kept only paths on which the named etchant breaks the named bond, though a water may bind the centre too, and which leave the cluster's other bonds whole. So an attack by another of the molecules, on another bond or on a capping group may be faster. Most of that search ran on a quicker network that we taught to copy the potential, which then refined the lowest. All structures are closed shells, so no path by way of radicals, or of the solid's own electrons and holes, was searched.", "structures_and_vibrations": "B3LYP-D4 in PySCF, in a C-PCM continuum of water with SMD's radii (but at least 2 Å for metals), then converged the lowest candidates, followed each saddle downhill to both its ends by relaxations in short steps, and gave the vibrations, by differences of its forces. Its basis is def2-SVP on H to F, and def2-TZVP on heavier atoms without the main groups' f functions, with diffuse functions on N, chalcogens and halogens. Every structure, vibration and energy here is from DFT or beyond. ", "energies": "Final energies are single points by PySCF, in the def2-TZVPD basis with density fitting, in SMD's continuum of water at 25 °C, with SMD18's radii for Br and I and at least 2 Å for each metal. Elements past Kr have def2's scalar-relativistic core potentials, and there is no other relativity, no spin–orbit coupling and no counterpoise correction. The second continuum is C-PCM, with 1.2 times the van der Waals radii (1.32 Å for H, and at least 2.4 Å for metals) and no surface tensions. The values in a vacuum are on the same structures. There most ions with two or more negative charges don't bind their last electrons, which only the basis holds in. CCSD(T) is a composite estimate of its basis limit in a vacuum, with ωB97M-V's solvation energy added: Hartree–Fock in quadruple zeta, MP2's correlation extrapolated from triple and quadruple zeta (both by PySCF), and Psi4's DLPNO-CCSD(T) less its local MP2 in triple zeta, with its normal cut-offs, but for a tight one on pairs and looser ones on triples. The bases are jun-cc-pV(n+d)Z for H, B to F and Al to Cl, cc-pwCVnZ for the d block, and aug-cc-pwCVnZ less its highest diffuse shell for the heavier p block, with core potentials from Cu on. The d block's outer cores and the heavier p block's d shells are correlated, and other cores are frozen. On 14 small reactions of ours, the local approximation was 0.014 eV (0.6% of their mean size) from canonical CCSD(T) on average, and at most 0.04 eV (3%), and bound every complex a little too weakly.", "charges_and_bond_orders": "Charges, Wiberg's bond orders (both in intrinsic atomic orbitals) and frontier levels are ωB97M-V's in SMD. Atoms are numbered by their lines in that point's own structure, and angles are in degrees.", "free_energies": "A free energy adds to each method's energy the zero-point and thermal terms of a rigid rotor and harmonic oscillator, with Grimme's free-rotor entropy for soft modes, at 1 mol/L. Each state is the lowest arrangement that was found for it, with no symmetry number or entropy of conformers, so values are for one bond. Changes of conformer and of hydrogen bonds, the moves of protons away from an intermediate's centre or within the reactants' and products' complexes, and a metal's uptake of water are all taken to be fast.", "barriers_and_rates": "The barrier is the largest rise in free energy along the path, from the separate reactants, their complex, or any intermediate that is reached before that rise's top. B3LYP-D4, with estimated thermal terms, judges which minima off the path are so reached. But where such a minimum seemed deep enough to raise the barrier, and its way in lay within about 30 kJ/mol of that top, ωB97M-V at 25 °C settles it for all methods. Every method's barrier is along the path that is lowest by ωB97M-V, which needn't be its own lowest. Rates are Eyring's, with no tunnelling or recrossing. The continuum is that of pure water at 25 °C at every temperature, which is a rough stand-in for a hot or concentrated bath, and its own entropy is counted in the energy. Bringing molecules together costs a gas's entropy here, so a barrier from the separate reactants probably grows too fast with temperature, by roughly 15 kJ/mol in 100 K, and these rates give no reliable activation energy."}, "known_errors": "These calculations missed their check against measurements, in every method. On 31 measured rates of molecules in water, ωB97M-V's barriers are 13 kJ/mol (17%) off on average, which is over a hundredfold in rate. It orders 49 of 53 clearly different pairs of molecules' rates rightly, but its differences are about as far off as the measured ones are large. Against 19 etch rates of Si, Ge and their compounds, each taken as one site's barrier, it's 27 kJ/mol (30%) off, and orders only 16 of 21 clear pairs rightly, so it doesn't predict selectivities. Its 22 activation energies are 30 kJ/mol (51%) too low on average. No molecule tested an oxidation, fluoride's attack on Si, or any bond of Si or Ge but Si–O, and nothing tested HfO₂, ZrO₂, a low-k film or any III–V compound but AlN. For bonds of Ge, ωB97M-V rightly makes SiGe slower than Si in TMAH, but with a barrier 40 kJ/mol (46%) too high. That of Ge in H₂O₂ is 57 (83%) too high, which wrongly makes it slower than Si there, though it really etches far faster. In our oxidations by peroxides, ωB97M-V is on average 14 kJ/mol (about 12% of the barrier) above CCSD(T) at 100 highest saddles whose O–O is over 1.7 Å, by up to 49, but on average level with it at 292 shorter ones. So a barrier with a long O–O is probably too high, and its choice between two mechanisms with unlike O–O lengths is unreliable. The products' complex is the lowest oxidised form that was found, which may lie further steps beyond the last saddle. In our own tests, three new searches in place of the one, with an earlier and less thorough way of following them up, moved 102 barriers by 4 kJ/mol (6%) on average, 13 of them by over 10, and by at most 26. Converging and vibrating the structures again in a triple-zeta basis on every atom moved 21 smaller cases' barriers by 1.2 kJ/mol (1.4%) on average, and by at most 4. The forces leave out the grid's response. Adding it, on a finer grid, moved 34 structures' free energies by 0.3 kJ/mol on average (0.4% of a typical barrier), and by at most 3.", "separate_reactants": {"about": "The zero of every level is the cluster alone at 1 mol/L, and the etchant together with its waters at 1 mol/L, each in the continuum.", "cluster": {"centre": "Ge2", "centre's_charge": 0.97, "centre's_neighbours": [{"atoms": "Ge2–Ge5", "group": "GeH₃, which leaves", "length_ang": 2.445, "bond_order": 0.94, "charge": 0.29}, {"atoms": "Ge2–O1", "group": "OH", "length_ang": 1.816, "bond_order": 0.78, "charge": -0.88, "hydrogen_bonds_accepted": 0, "angle_from_the_leaving_atom": 106}, {"atoms": "Ge2–F3", "group": "F", "length_ang": 1.824, "bond_order": 0.57, "charge": -0.61, "hydrogen_bonds_accepted": 0, "angle_from_the_leaving_atom": 105}, {"atoms": "Ge2–Ge4", "group": "GeH₃", "length_ang": 2.45, "bond_order": 0.93, "charge": 0.27, "angle_from_the_leaving_atom": 126}], "highest_filled_eV": -9.304, "lowest_empty_eV": 0.899}, "etchant_with_its_waters": {"molecules": "C₂H₄O₃ + 3 H₂O", "highest_filled_eV": -11.032}}, "mechanism": "oxidation in several steps", "lowest_path_found": [{"point": "the reactants' complex", "molecules": "Ge₃H₇OF + C₂H₄O₃ + 3 H₂O", "free_energy_at_25_C_kJ_per_mol": {"ωB97M-V": 18.4, "PBE0-D3(BJ)": 15.5, "r²SCAN-D4": 15.5, "LC-ωPBE-D3(BJ)": 16.1, "ωB97M-V in C-PCM": 32.0}, "energy_without_thermal_terms_by_ωB97M-V_kJ_per_mol": -44.5, "centre": "Ge2", "centre's_charge": 0.95, "centre's_neighbours": [{"atoms": "Ge2–Ge5", "group": "GeH₃, which leaves", "length_ang": 2.453, "bond_order": 0.93, "charge": 0.26}, {"atoms": "Ge2–O1", "group": "OH", "length_ang": 1.814, "bond_order": 0.78, "charge": -0.84, "hydrogen_bonds_accepted": 1, "angle_from_the_leaving_atom": 111}, {"atoms": "Ge2–F3", "group": "F", "length_ang": 1.829, "bond_order": 0.56, "charge": -0.62, "hydrogen_bonds_accepted": 0, "angle_from_the_leaving_atom": 102}, {"atoms": "Ge2–Ge4", "group": "GeH₃", "length_ang": 2.451, "bond_order": 0.94, "charge": 0.28, "angle_from_the_leaving_atom": 129}]}, {"point": "saddle 1", "what": "Between the two ends of its descents, Ge2–O6 forms, H25 moves from O11 to O12, H26 moves from O6 to O11 and H27 moves from O12 to O1.", "unstable_mode_per_cm": "481i", "that_mode_mostly_changes": ["O11–H25", "O12–H25"], "free_energy_at_25_C_kJ_per_mol": {"ωB97M-V": 55.4, "PBE0-D3(BJ)": 49.8, "r²SCAN-D4": 38.9, "LC-ωPBE-D3(BJ)": 53.1, "ωB97M-V in C-PCM": 70.6}, "energy_without_thermal_terms_by_ωB97M-V_kJ_per_mol": -3.4, "centre": "Ge2", "centre's_charge": 0.94, "centre's_neighbours": [{"atoms": "Ge2–Ge5", "group": "GeH₃, which leaves", "length_ang": 2.449, "bond_order": 0.93, "charge": 0.26}, {"atoms": "Ge2–O1", "group": "OH", "length_ang": 1.843, "bond_order": 0.7, "charge": -0.82, "hydrogen_bonds_accepted": 1, "angle_from_the_leaving_atom": 112}, {"atoms": "Ge2–F3", "group": "F", "length_ang": 1.87, "bond_order": 0.49, "charge": -0.65, "hydrogen_bonds_accepted": 0, "angle_from_the_leaving_atom": 95}, {"atoms": "Ge2–Ge4", "group": "GeH₃", "length_ang": 2.446, "bond_order": 0.94, "charge": 0.28, "angle_from_the_leaving_atom": 131}, {"atoms": "Ge2–O6", "group": "O(O)", "length_ang": 2.405, "bond_order": 0.21, "charge": -0.5, "hydrogen_bonds_accepted": 2, "angle_from_the_leaving_atom": 83}], "other_changing_bonds": [{"atoms": "O1–H27", "length_ang": 1.538, "bond_order": 0.19}, {"atoms": "O6–H26", "length_ang": 1.538, "bond_order": 0.19}, {"atoms": "O11–H25", "length_ang": 1.264, "bond_order": 0.37}, {"atoms": "O11–H26", "length_ang": 1.029, "bond_order": 0.65}, {"atoms": "O12–H25", "length_ang": 1.163, "bond_order": 0.47}, {"atoms": "O12–H27", "length_ang": 1.031, "bond_order": 0.65}]}, {"point": "intermediate 1", "what": "an adduct", "molecules": "Ge₃C₂H₁₁O₄F + 3 H₂O", "free_energy_at_25_C_kJ_per_mol": {"ωB97M-V": 43.6, "PBE0-D3(BJ)": 43.2, "r²SCAN-D4": 34.4, "LC-ωPBE-D3(BJ)": 47.0, "ωB97M-V in C-PCM": 44.3}, "energy_without_thermal_terms_by_ωB97M-V_kJ_per_mol": -19.9, "centre": "Ge2", "centre's_charge": 0.93, "centre's_neighbours": [{"atoms": "Ge2–Ge5", "group": "GeH₃, which leaves", "length_ang": 2.448, "bond_order": 0.93, "charge": 0.28}, {"atoms": "Ge2–O1", "group": "OH₂", "length_ang": 1.94, "bond_order": 0.54, "charge": -0.68, "hydrogen_bonds_accepted": 0, "angle_from_the_leaving_atom": 114}, {"atoms": "Ge2–F3", "group": "F", "length_ang": 1.902, "bond_order": 0.46, "charge": -0.67, "hydrogen_bonds_accepted": 0, "angle_from_the_leaving_atom": 93}, {"atoms": "Ge2–Ge4", "group": "GeH₃", "length_ang": 2.447, "bond_order": 0.94, "charge": 0.29, "angle_from_the_leaving_atom": 136}, {"atoms": "Ge2–O6", "group": "O(O)", "length_ang": 2.106, "bond_order": 0.39, "charge": -0.51, "hydrogen_bonds_accepted": 1, "angle_from_the_leaving_atom": 86}]}, {"point": "saddle 2", "what": "Between the two ends of its descents, Ge5–O6 forms, Ge2–Ge5 breaks, O6–O7 breaks and H14 moves from O1 to O10.", "unstable_mode_per_cm": "490i", "that_mode_mostly_changes": ["O6–O7", "Ge5–O6"], "free_energy_at_25_C_kJ_per_mol": {"ωB97M-V": 105.5, "PBE0-D3(BJ)": 85.5, "r²SCAN-D4": 48.8, "LC-ωPBE-D3(BJ)": 127.2, "ωB97M-V in C-PCM": 107.9}, "energy_without_thermal_terms_by_ωB97M-V_kJ_per_mol": 47.3, "centre": "Ge2", "centre's_charge": 1.05, "centre's_neighbours": [{"atoms": "Ge2–Ge5", "group": "GeH₃, which leaves", "length_ang": 2.562, "bond_order": 0.67, "charge": 0.33}, {"atoms": "Ge2–O1", "group": "OH₂", "length_ang": 1.919, "bond_order": 0.55, "charge": -0.69, "hydrogen_bonds_accepted": 0, "angle_from_the_leaving_atom": 122}, {"atoms": "Ge2–F3", "group": "F", "length_ang": 1.873, "bond_order": 0.48, "charge": -0.64, "hydrogen_bonds_accepted": 0, "angle_from_the_leaving_atom": 90}, {"atoms": "Ge2–Ge4", "group": "GeH₃", "length_ang": 2.439, "bond_order": 0.93, "charge": 0.29, "angle_from_the_leaving_atom": 130}, {"atoms": "Ge2–O6", "group": "O(O)", "length_ang": 1.916, "bond_order": 0.59, "charge": -0.52, "hydrogen_bonds_accepted": 1, "angle_from_the_leaving_atom": 68}], "other_changing_bonds": [{"atoms": "Ge5–O6", "length_ang": 2.559, "bond_order": 0.21}, {"atoms": "O6–O7", "length_ang": 1.732, "bond_order": 0.62}, {"atoms": "O10–H14", "length_ang": 1.556, "bond_order": 0.16}]}, {"point": "the products' complex", "molecules": "Ge₃H₇O₂F + C₂H₄O₂ + 3 H₂O", "free_energy_at_25_C_kJ_per_mol": {"ωB97M-V": -365.2, "PBE0-D3(BJ)": -353.3, "r²SCAN-D4": -357.9, "LC-ωPBE-D3(BJ)": -366.7, "ωB97M-V in C-PCM": -356.0}, "energy_without_thermal_terms_by_ωB97M-V_kJ_per_mol": -427.4, "centre": "Ge2", "centre's_charge": 1.39, "centre's_neighbours": [{"atoms": "Ge2–Ge5", "group": "GeH₃(O), which leaves", "length_ang": 3.264, "bond_order": 0, "charge": 0.82}, {"atoms": "Ge2–O1", "group": "OH", "length_ang": 1.791, "bond_order": 0.77, "charge": -0.84, "hydrogen_bonds_accepted": 1}, {"atoms": "Ge2–F3", "group": "F", "length_ang": 1.793, "bond_order": 0.6, "charge": -0.59, "hydrogen_bonds_accepted": 0}, {"atoms": "Ge2–Ge4", "group": "GeH₃", "length_ang": 2.445, "bond_order": 0.9, "charge": 0.29}, {"atoms": "Ge2–O6", "group": "O(Ge)", "length_ang": 1.788, "bond_order": 0.76, "charge": -0.92, "hydrogen_bonds_accepted": 1}]}], "barrier": {"at_25_C_kJ_per_mol": {"ωB97M-V": 105.5, "PBE0-D3(BJ)": 85.5, "r²SCAN-D4": 48.8, "LC-ωPBE-D3(BJ)": 127.2, "ωB97M-V in C-PCM": 107.9}, "range_over_the_methods_kJ_per_mol": 78.4, "that_range_as_percent_of_ωB97M-V's_barrier": 74, "by_ωB97M-V_it_runs": "from the separate reactants to saddle 2", "its_parts_by_ωB97M-V_kJ_per_mol": {"energy_in_a_vacuum": 30.2, "the_continuum": 17.2, "zero_point_energy": 1.7, "thermal_enthalpy": -0.4, "minus_T_times_entropy": 56.9}, "the_same_rise_by_the_structures'_B3LYP-D4_kJ_per_mol": 73.4}, "rates": [{"celsius": 25, "barrier_by_ωB97M-V_kJ_per_mol": 105.5, "log10_of_the_rate_per_second_with_1_mol_per_L_of_etchant": {"ωB97M-V": -5.7, "PBE0-D3(BJ)": -2.2, "r²SCAN-D4": 4.2, "LC-ωPBE-D3(BJ)": -9.5, "ωB97M-V in C-PCM": -6.1}, "log10_of_the_dilute_rate_constant_from_the_separate_reactants_by_ωB97M-V_L_per_mol_s": -5.7}, {"celsius": 80, "barrier_by_ωB97M-V_kJ_per_mol": 116.4, "log10_of_the_rate_per_second_with_1_mol_per_L_of_etchant": {"ωB97M-V": -4.3, "PBE0-D3(BJ)": -1.4, "r²SCAN-D4": 4.0, "LC-ωPBE-D3(BJ)": -7.6, "ωB97M-V in C-PCM": -4.7}}], "net_reaction": {"about": "That bond's reaction with the neutral reagent, between separate molecules in the continuum with no explicit water, each at 1 mol/L but for water, which is pure. The path's own products may differ from these, as by taking up water. Against eight measured equilibria, ωB97M-V's net reactions are 28 kJ/mol (109%) too favourable for the four in which HF replaces a borate's OH, and 6 (47%) off on average for the rest.", "smiles": "CC(=O)OO + [OH][Ge]([F])([GeH3])[GeH3] >> CC(=O)O + [OH][Ge]([F])([GeH3])[O][GeH3]", "free_energy_at_25_C_kJ_per_mol": {"ωB97M-V": -379.2, "PBE0-D3(BJ)": -360.4, "r²SCAN-D4": -363.9, "LC-ωPBE-D3(BJ)": -379.3, "CCSD(T)": -383.8, "ωB97M-V in C-PCM": -372.9}, "energy_without_thermal_terms_by_ωB97M-V_kJ_per_mol": -385.7}, "other_saddles_or_held_points": {"about": "These are the structures' own B3LYP-D4 energies, with no thermal terms, above the reactants' complex. None is on the paths above.", "list": [{"between": ["the reactants' complex", "an adduct"], "is_a_saddle": true, "energy_kJ_per_mol": 27.9, "changing_bonds_ang": ["Ge–O 2.63"]}, {"between": ["the reactants' complex", "an adduct"], "is_a_saddle": true, "energy_kJ_per_mol": 32.2, "changing_bonds_ang": ["Ge–O 2.21", "O–H 1.54", "O–H 1.03", "O–H 1.24", "O–H 1.18"]}, {"between": ["the products' complex", "an adduct"], "is_a_saddle": true, "energy_kJ_per_mol": 61.7, "changing_bonds_ang": ["Ge–Ge 2.57", "Ge–O 1.92", "Ge–O 3.24", "Ge–O 2.45", "O–O 1.70"]}, {"between": ["the reactants' complex", "the products' complex"], "is_a_saddle": true, "energy_kJ_per_mol": 71.7, "changing_bonds_ang": ["Ge–Ge 2.56", "Ge–O 1.97", "Ge–O 3.32", "Ge–O 2.57", "O–O 1.73", "O–H 1.56", "O–H 1.03"]}]}, "starts_in_the_search": 6405, "doubts": ["Some of these results are doubtful; see the notes after them."], "series": ["Ge(GeH₃)–GeH₃, with OH or F on the centre, in which what changes is the number of F groups on the centre", "Ge(GeH₃)(OH)F–GeH₃ with each etchant"], "structures_ang": {"the separate cluster": ["O -1.990 0.228 -0.799", "Ge -0.209 0.213 -0.445", "F 0.471 0.876 -2.003", "Ge 0.641 -2.082 -0.338", "Ge 0.172 1.975 1.207", "H -2.267 -0.562 -1.291", "H 2.178 -2.042 -0.369", "H 0.099 -2.859 -1.550", "H 0.154 -2.727 0.970", "H -0.319 1.479 2.577", "H 1.679 2.272 1.261", "H -0.609 3.229 0.779"], "the reactants' complex": ["O 0.413 0.795 -2.174", "Ge -0.071 -0.898 -1.742", "F -0.546 -1.531 -3.390", "Ge 1.993 -2.124 -1.243", "Ge -2.208 -0.943 -0.539", "O 1.153 1.463 1.527", "O 0.893 0.057 1.432", "C 0.184 -0.397 2.487", "C -0.011 -1.880 2.384", "O -0.204 0.320 3.385", "O -1.617 2.517 -1.716", "O -1.306 2.756 0.993", "O 2.412 1.797 -0.699", "H -0.342 1.436 -2.057", "H 2.604 -2.570 -2.584", "H 2.971 -1.207 -0.495", "H 1.656 -3.356 -0.388", "H -2.128 -0.097 0.738", "H -3.281 -0.375 -1.487", "H -2.536 -2.405 -0.190", "H -2.453 2.051 -1.871", "H -1.031 -2.124 2.707", "H 0.700 -2.364 3.074", "H 0.169 -2.248 1.368", "H -1.555 2.611 -0.732", "H 1.691 1.595 0.664", "H -0.456 2.310 1.201", "H -1.978 2.205 1.423", "H 1.723 1.424 -1.317", "H 3.162 1.185 -0.760"], "saddle 1": ["O -1.651 -1.321 0.404", "Ge -0.421 -1.382 -0.967", "F -1.206 -2.917 -1.691", "Ge 1.738 -2.341 -0.335", "Ge -1.065 0.080 -2.823", "O 0.386 0.671 -0.008", "O 1.318 0.705 1.088", "C 0.842 0.295 2.264", "C 1.887 0.382 3.336", "O -0.297 -0.115 2.438", "O -1.591 2.260 0.348", "O -3.316 0.587 0.053", "O 2.230 1.357 -1.922", "H -1.211 -0.897 1.180", "H 1.821 -3.776 -0.890", "H 2.879 -1.494 -0.923", "H 1.859 -2.377 1.199", "H -0.205 -0.277 -4.049", "H -2.544 -0.231 -3.136", "H -0.916 1.573 -2.501", "H -1.581 2.912 -0.372", "H 2.793 0.893 2.989", "H 2.139 -0.643 3.649", "H 1.460 0.908 4.202", "H -2.538 1.444 0.159", "H -0.748 1.683 0.227", "H -2.735 -0.259 0.153", "H -3.661 0.588 -0.856", "H 2.788 0.567 -1.966", "H 1.543 1.125 -1.248"], "intermediate 1": ["O -1.223 -0.930 0.399", "Ge -0.086 -1.181 -1.153", "F -1.473 -2.320 -1.780", "Ge 1.529 -2.966 -0.711", "Ge -0.461 0.452 -2.938", "O 1.123 0.296 -0.264", "O 2.091 -0.086 0.731", "C 1.619 -0.166 1.978", "C 2.706 -0.465 2.964", "O 0.437 -0.024 2.264", "O 0.045 2.713 0.376", "O -2.444 2.766 -0.726", "O -3.362 0.327 -0.110", "H -0.716 -0.459 1.117", "H 1.099 -4.218 -1.495", "H 2.929 -2.517 -1.159", "H 1.536 -3.274 0.797", "H 0.167 1.818 -2.625", "H 0.175 -0.127 -4.216", "H -1.979 0.596 -3.143", "H -0.044 2.721 1.341", "H 3.694 -0.501 2.490", "H 2.480 -1.431 3.441", "H 2.688 0.311 3.744", "H -1.525 2.768 -0.350", "H 0.438 1.826 0.168", "H -3.075 1.256 -0.339", "H -2.322 2.820 -1.686", "H -3.939 0.412 0.666", "H -2.108 -0.417 0.217"], "saddle 2": ["O -1.172 -1.057 0.534", "Ge -0.199 -1.276 -1.105", "F -1.794 -1.886 -1.873", "Ge 1.108 -3.327 -0.926", "Ge -0.085 0.590 -2.856", "O 1.043 0.098 -0.612", "O 2.210 0.027 0.666", "C 1.734 0.011 1.872", "C 2.799 0.107 2.940", "O 0.533 -0.063 2.174", "O 0.020 2.545 0.287", "O -2.529 2.570 -0.694", "O -3.354 0.231 0.334", "H -0.562 -0.600 1.207", "H 2.207 -3.295 -2.000", "H 1.735 -3.350 0.477", "H 0.187 -4.539 -1.131", "H 0.645 1.914 -2.613", "H 0.568 -0.172 -4.025", "H -1.577 0.857 -3.140", "H -0.038 2.450 1.250", "H 3.812 0.045 2.525", "H 2.635 -0.696 3.673", "H 2.671 1.073 3.454", "H -1.592 2.599 -0.369", "H 0.378 1.682 -0.023", "H -3.106 1.124 -0.040", "H -2.455 2.463 -1.656", "H -3.757 0.411 1.198", "H -2.064 -0.534 0.472"], "the products' complex": ["O -0.061 -1.773 0.530", "Ge 0.766 -1.354 -1.002", "F 0.878 -2.993 -1.720", "Ge 2.934 -0.228 -0.907", "Ge -0.436 0.002 -3.717", "O -0.512 -0.573 -1.978", "O 0.397 0.181 2.369", "C 0.955 1.245 2.084", "C 2.116 1.795 2.859", "O 0.585 1.996 1.070", "O -1.507 1.350 -0.259", "O -3.421 0.138 1.276", "O -2.720 -2.382 0.489", "H 0.037 -1.054 1.203", "H 3.382 -0.258 0.558", "H 3.888 -1.010 -1.817", "H 2.699 1.199 -1.411", "H -1.261 1.295 -3.721", "H -1.067 -1.110 -4.566", "H 1.045 0.233 -4.056", "H -1.247 0.663 -0.916", "H 1.850 2.784 3.266", "H 2.970 1.939 2.179", "H 2.395 1.117 3.674", "H -0.253 1.650 0.579", "H -2.216 0.933 0.293", "H -3.263 -0.807 1.024", "H -4.322 0.333 0.977", "H -2.869 -3.080 1.145", "H -1.743 -2.228 0.493"]}, "notes_on_the_results": {"doubts": ["The structures' own method gives a barrier 32 kJ/mol lower, so ωB97M-V's own saddle may lie elsewhere."]}, "run_times": ["search by a learned potential (OrbMol-v2) plus a model of solvation (30 atoms): 629 s on 32 vCPUs (Intel Xeon).", "convergence of saddles, with the descents to their ends, by B3LYP-D4 in C-PCM water, in PySCF, 10 runs (30 atoms): 102 to 2,602 s each on 16 vCPUs (AMD EPYC).", "relaxation of the lowest candidates by B3LYP-D4 in C-PCM water, in PySCF, 3 runs (30 atoms): 733 to 1,028 s each on 16 vCPUs (AMD EPYC, Intel Xeon).", "vibrations by B3LYP-D4 in C-PCM water, in PySCF, 5 runs (30 atoms): 965 to 1,714 s each on 32 vCPUs (AMD EPYC, Intel Xeon).", "def2-TZVPD single points in PySCF, in four functionals in SMD water, and in ωB97M-V also in C-PCM and a vacuum, 7 runs (30 atoms): 1,130 to 1,498 s each on 8 vCPUs (AMD EPYC, Intel Xeon).", "search by a learned potential (OrbMol-v2) plus a model of solvation, 3 runs (12 to 18 atoms): 44 to 634 s each on 16 vCPUs (AMD EPYC).", "relaxation of the lowest candidates by B3LYP-D4 in C-PCM water, in PySCF, 4 runs (8 to 18 atoms): 30 to 246 s each on 4 vCPUs (AMD EPYC).", "vibrations by B3LYP-D4 in C-PCM water, in PySCF, 3 runs (12 to 18 atoms): 124 to 214 s each on 16 vCPUs (AMD EPYC, Intel Xeon).", "search by a learned potential (OrbMol-v2) plus a model of solvation, 2 runs (8 to 9 atoms): 22 to 279 s each on 4 vCPUs (AMD EPYC).", "vibrations by B3LYP-D4 in C-PCM water, in PySCF, 2 runs (8 to 9 atoms): 50 to 58 s each on 4 vCPUs (AMD EPYC).", "relaxation of the lowest candidates by B3LYP-D4 in C-PCM water, in PySCF (13 atoms): 303 s on 8 vCPUs (Intel Xeon).", "def2-TZVPD single points in PySCF, in four functionals in SMD water, and in ωB97M-V also in C-PCM and a vacuum, 5 runs (8 to 18 atoms): 44 to 486 s each on 4 vCPUs (AMD EPYC, Intel Xeon)."]}